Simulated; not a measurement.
{"material": "amorphous Al₈₂Zr₁₈ oxide", "nominal_atomic_percent": {"Al": 31.66, "O": 61.39, "Zr": 6.95}, "how_its_cells_were_made": "The learned potential PET-MAD-S 1.6 cooled 6 melts of about 101 atoms (starting temperature 3000 to 3400 K) at 66 to 75 K/ps, with its pressure corrected to DFT's, to 45% of their starting temperature, and then to 300 K in a few ps. VASP, in r²SCAN+rVV10 without spin, then relaxed each glass's atoms and volume at 0 K. Springs kept the hot anions from pairing. So fast a quench leaves more disorder than a real glass has, and the composition may really crystallise or unmix.", "cells": 6, "density": {"method": "The volume that VASP's r²SCAN+rVV10 gave after the learned potential's quench.", "known_error": "It was 4% from the measured density (root mean square) in 45 oxide glasses and dense films.", "g_per_cm3": 3.77}, "thermal_conductivity": {"method": "Calculated by the harmonic theory of Allen and Feldman, in r²SCAN+rVV10 without spin, by our plane-wave PAW DFT code. That relaxed each cell's atoms again at its volume, to 0.003 eV/Å, and found its force constants by perturbation theory, at 500 eV and Γ. They were interpolated to 4×4×4 wavevectors, with the long-ranged forces of the Born charges. A mode's diffusivity sums its couplings to the others by the heat flux, and we gave that sum's delta function a Gaussian's standard deviation of 1.4 to 1.5 meV, which is four spacings of the lower half of the modes. The modes have Bose–Einstein statistics, and the structure is frozen at every temperature. Anharmonicity, the long free paths of sound waves, any electrons' heat and a film's interfaces are left out.", "known_error": "It usually reads low, and it failed its check on films. For about 55 bulk oxide glasses at room temperature, it gave a median 0.8 of the measured value, and 0.65 to 1.1 for eight in ten. About a quarter of those were measured as diffusivities, which we multiplied by our own heat capacities. For 19 oxide and nitride films the median was 0.8 too, but that range was 0.5 to 1.6, and it predicted the changes between one laboratory's films no better than assuming none. In–Zn and In–Ga–Zn oxides read 0.45 to 0.75, and no oxide of Hf or Zr could be checked. Other temperatures are nearly unchecked, and the cold values can be much lower still, as Si₃N₄'s was at 100 K.", "numerical_tests": "In tests on three to fourteen oxide cells each, other k-points, a higher cutoff or HSE06 moved the value at 300 K by under 2%. Twice the atoms moved Al₂O₃'s by 2%, and SiO₂'s by −1 ± 8%. VASP's force constants, with our own sum, agreed within 3% in two cells.", "cautions": ["Some of these results are doubtful; see the notes after them."], "at_300_k_w_per_m_k": 1.35, "its_standard_error_over_the_cells": 0.02, "by_cell_at_300_k_w_per_m_k": {"1": 1.39, "2": 1.28, "3": 1.4, "4": 1.28, "5": 1.4, "6": 1.35}, "thermal_diffusivity_at_300_k_mm2_per_s": 0.533, "by_temperature_w_per_m_k": {"100 K": 0.513, "150 K": 0.812, "200 K": 1.05, "250 K": 1.22, "300 K": 1.35, "400 K": 1.52, "500 K": 1.61, "600 K": 1.67}, "notes_on_the_results": {"cautions": ["In cells 1 and 2, halving or doubling the Gaussian changes the value at 100 K by 10 to 12%."]}}, "minimum_thermal_conductivity": {"method": "Cahill and Pohl's formula, for comparison, with the speeds of sound from Voigt's averages of VASP's r²SCAN+rVV10 elastic constants. For those a learned potential proposed how the ions follow a strain.", "known_error": "For about 75 oxides and nitrides, the value at 300 K was a median 1.0 times the measured one, and 0.7 to 1.6 for eight in ten. Such cells' Young's moduli average about a fifth under the measured ones, so the speeds are probably a tenth low.", "longitudinal_and_transverse_speeds_km_per_s": [7.58, 4.15], "at_300_k_w_per_m_k": 1.4, "at_high_temperature_w_per_m_k": 1.8}, "thermodynamics": {"method": "Our harmonic sums over the same r²SCAN+rVV10 modes of our DFT code, at constant volume.", "known_error": "They weren't checked against measurements. They leave out anharmonicity, expansion, the glass transition and the configurational entropy.", "heat_capacity_j_per_g_k": {"100 K": 0.198, "150 K": 0.348, "200 K": 0.48, "250 K": 0.588, "300 K": 0.671, "400 K": 0.785, "500 K": 0.852, "600 K": 0.895}, "vibrational_entropy_at_300_k_j_per_k_and_mole_of_atoms": 13.9, "zero_point_energy_mev_per_atom": 86.7}, "vibrations": {"method": "Our sums over the same harmonic r²SCAN+rVV10 modes and Allen–Feldman diffusivities of our DFT code, with the cells pooled. A participation ratio is 1 where all atoms share a mode's energy equally.", "known_error": "They weren't checked against measurements. In four cells of various glasses, VASP's wavenumbers agreed within about 5 cm⁻¹ (root mean square). So small a cell describes the lowest band poorly, and overstates a localised mode's participation ratio.", "columns": ["per cent of the modes", "their mean diffusivity in mm²/s", "per cent of the conductivity at 300 K", "their mean participation ratio at Γ", "per cent of the infrared intensity at Γ, by the Born charges of every cell"], "by_wavenumber_per_cm": {"0 to 100": [2.7, 1.222, 9.2, 0.24, 0.6], "100 to 200": [11.3, 0.665, 20.3, 0.37, 2.7], "200 to 300": [14.9, 0.585, 21.9, 0.48, 7.0], "300 to 400": [15.1, 0.543, 18.4, 0.49, 12.8], "400 to 500": [13.3, 0.486, 12.6, 0.47, 14.3], "500 to 600": [12.7, 0.403, 8.4, 0.42, 19.5], "600 to 700": [10.5, 0.318, 4.5, 0.37, 18.3], "700 to 800": [9.3, 0.282, 2.8, 0.28, 13.7], "800 to 900": [7.1, 0.264, 1.6, 0.22, 8.0], "900 to 1000": [3.0, 0.232, 0.5, 0.1, 3.0], "1000 to 1100": [0.1, 0.057, 0.0, 0.02, 0.1]}}, "dielectric_response": {"method": "Perturbation theory in r²SCAN+rVV10 by our DFT code, on a shifted 2×2×2 mesh, with the ions' part from the harmonic modes at Γ. One soft mode can dominate that part in a cell, so these are medians over every cell.", "known_error": "These weren't themselves checked against measurements. In 356 oxide cells both constants were a median 2% above those of a method in VASP, whose static constant erred by about 25% against measured oxides. That one was 1.6 to 1.8 times too high for five of nine films with much La or Zr, and only 0.4 to 0.6 of the four highest measured constants, those of Nb₂O₅, SrTa₂O₆, LaLuO₃ and a bismuth borate.", "electronic_dielectric_constant": 3.25, "static_dielectric_constant": 11.4, "mean_born_charges_e": {"Al": 2.86, "O": -2.0, "Zr": 4.64}}, "run_times": ["r²SCAN+rVV10 relaxation, perturbation theory with a field and Allen–Feldman sums in our DFT code, 6 runs (101 atoms): 297 to 402 s each on 16 vCPUs (AMD EPYC)."]}